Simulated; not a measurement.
{"formula": "CsC3N3Se3", "space_group": "C2/c", "property": "electric field gradients and quadrupole couplings", "method": {"name": "r²SCAN+rVV10", "program": "dft", "known_error": "In our tests on 74 crystals, 83 quadrupole couplings of various elements lay typically 10% from the measured ones, and within 25% four times in five, though small ones can be far off."}, "notes": ["The gradients are for atoms at rest. Vzz is the tensor's principal value of largest size. A coupling is the size of eQVzz/h, for the isotope's tabulated quadrupole moment Q (Stone, IAEA, INDC(NDS)-0833, 2021). A site's number counts its element's sites in the structure's order.", "The remaining notes are on the crystal's structure and ground state.", "The gap in r²SCAN+rVV10 is typically 20 to 30% too narrow, by our tests."], "caution": "Some of these results are doubtful; see the notes after them.", "values": {"sites": {"Cs": {"Vzz_1e21_V_per_m2": -7.45, "asymmetry": 0.62, "isotope": "133Cs", "quadrupole_coupling_size_MHz": 0.618, "highest_NQR_line_MHz": 0.127}, "C1": {"Vzz_1e21_V_per_m2": -2.64, "asymmetry": 0.01}, "C2": {"Vzz_1e21_V_per_m2": -2.99, "asymmetry": 0.04}, "N1": {"Vzz_1e21_V_per_m2": -7.27, "asymmetry": 0.5, "Vzz_axis": "along b (towards a neighbouring C)", "isotope": "14N", "quadrupole_coupling_size_MHz": 3.59, "highest_NQR_line_MHz": 3.15}, "N2": {"Vzz_1e21_V_per_m2": -6.92, "asymmetry": 0.31, "Vzz_axis": "towards a neighbouring C", "isotope": "14N", "quadrupole_coupling_size_MHz": 3.42, "highest_NQR_line_MHz": 2.83}, "Se1": {"Vzz_1e21_V_per_m2": -71.4, "asymmetry": 0.09}, "Se2": {"Vzz_1e21_V_per_m2": -49.9, "asymmetry": 0.92}}}, "structure": {"cell": {"a": 7.797, "b": 22.32, "c": 5.199, "beta": 93.12}, "sites": [["Cs", "4e", 0, 0.2219, 0.25], ["C", "4e", 0, 0.639, 0.25], ["C", "8f", 0.2156, 0.1235, 0.8192], ["N", "4e", 0, 0.6911, 0.25], ["N", "8f", 0.2314, 0.1684, 0.7084], ["Se", "4e", 0, 0.5574, 0.25], ["Se", "8f", 0.1846, 0.0574, 0.0126]], "relaxed_in": "r²SCAN+rVV10", "starting_structure": "a calculated one from the Materials Project"}, "ground_state": {"method": "r²SCAN+rVV10", "program": "dft", "energy_above_hull_meV_per_atom": 400, "magnetic_order": "none"}, "notes_on_the_results": {"notes": ["By Löwdin's projections, N1's p orbital along the axis of Vzz holds 1.44 electrons, and the two across it 1.12 each on average; N2's p orbital along the axis of Vzz holds 1.44 electrons, and the two across it 1.14 each on average. These counts move charge from anions to cations, so they compare only between sites with like neighbours, and to about 0.03 electron. In our tests such counts followed large changes of a gradient, but not always those of about 10%.", "Where the asymmetry is near 1, Vzz's sign and axis say little."]}, "run_times": {"this_property": ["r²SCAN+rVV10 single point with electric field gradients (20 atoms, 105 k-points): 17 s on 16 vCPUs (AMD EPYC).", "r²SCAN+rVV10 single point (20 atoms, 105 k-points): 18 s on 16 vCPUs (AMD EPYC).", "Together these used 9.3 vCPU-minutes."]}}